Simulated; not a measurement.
{"title": "A matched pair for the selective deposition of In₂O₃: InCp, with BuSH as the inhibitor, on Mo(110) and on SiO₂", "precursor": "InCp [(cyclopentadienyl)indium]", "inhibitor": "BuSH [butanethiol]", "co-reactant": "H₂O [water]", "series": ["Selective deposition: each precursor, after BuSH [butanethiol], on two surfaces. The first is bare Mo(110), and the second is amorphous SiO₂ with 4.1 OH per nm²"], "method": "Plane-wave PAW DFT, on periodic slabs. Learned potentials quenched any glass and proposed the poses and paths, and r²SCAN+rVV10 refined the lowest, so it gives the structures, bond lengths and charges. The other functionals' energies are single points on those structures, with hybrids only where the slab has a gap. A lower pose or path may exist, and only a few sorts of first reaction were searched. On a layer those were up to three sorts at what is left of the surface, and one attack on the inhibitor.", "known_errors": "Such calculations failed our test of whether they predict a measured selectivity. A kinetic rule, which we fixed beforehand, turned their energies into a call of growth on one surface, on the other, or with no selectivity. It was right for 22 of 50 published cases (44%), where always saying “no selectivity” is right for 25. Of the 25 selective cases it got 6 and had 3 backwards, and it called 9 of the other 25 selective. Where all the functionals agreed it was right for 19 of 38. On 24 further cases it got 11, as does that same guess. This tests the slabs, the energies and that rule together, and says nothing of any one energy's accuracy. The simpler comparisons of rates that are given here weren't tested themselves, and neither they nor the methods' agreement should be read as a forecast of whether or where a film grows. Each surface is one small, ideal patch, which is taken to stay as it is. A rate is that of the most reactive site that was found, however scarce, so a face with few such sites can seem as reactive as one with many. Steps, grain boundaries, dirt, later reactions, the precursor's decomposition in the gas and the growth of nuclei are left out, so a ratio of first steps' rates isn't a film's selectivity. This method's transition states missed our check against measurements: r²SCAN+rVV10 put 18 of 19, mostly of small molecules on silicon and metals, lower against the gas than experiments do, and was off by 0.38 eV on average (76% of their mean size, or 3.7 decades in a rate at 250 °C), and rev-vdW-DF2 by 0.30 eV (59%). A second check judged r²SCAN+rVV10's mean errors by pass marks that we fixed beforehand. Its measurements are mostly of small molecules, and its desorptions mostly of weakly bound ones, near 200 K. The 55 free-energy barriers to desorption from metals were 22% off, mostly too high, which passes, but is no better than guessing one value for all (rev-vdW-DF2 was 30% off, mostly too low, and misses). Without Au and Ag r²SCAN+rVV10's error is 32%, which would miss. The 31 on bare oxides and graphite were 18% off, which passes (rev-vdW-DF2 was 29% off, and misses). The 20 prefactors of desorption were 1.5 decades off, mostly too high, which only just passes, but is no better than guessing one value for all. The 16 free-energy barriers to a first reaction on metals were 26% off, mostly too low, which misses (rev-vdW-DF2 was 26% off, mostly too low, and misses). The 14 free-energy barriers to a layer's decomposition on metals were 51% off, mostly too high, which misses, and is no better than guessing one value for all (rev-vdW-DF2 was 50% off, and misses). The worst was four times too high, in a perfect layer that left its fragments no free site, and 3 more layers gave no value. The 10 chances that a precursor reacts at a collision were 4.2 decades off, too high in 8, which misses, and is no better than guessing one value for all (rev-vdW-DF2 was 4.0 decades off, too high in 8, and misses). About half of those references are our estimates from the dose that saturates a face, whereas the calculation is for its best site. The 12 chances that H₂ or CH₄ reacts at a collision with a metal were 1.6 decades off, too high in 12, which passes (rev-vdW-DF2 was 1.0 decades off, too high in 10, and passes). The 43 full layers' densities were 27% off, which misses. On metals the outcome was right for 42 of 43 molecules that react on heating, and 18 of 27 that leave whole, which misses. Another 5 of its slowest cases hadn't ended. No rate was checked for a precursor of Mo, Ru or Hf, on a native oxide, or for any precursor on a layer. The SiO₂ slab isn't in its lowest form. The values here count from the slab as it was prepared, unless they say otherwise.", "definitions": "Energies are electronic ones, in eV, with no zero-point term. A binding energy, a top and a reaction energy count from the surface and the molecule apart, and are negative where they lie lower. A reaction's top is its highest saddle, or what stands in for one, and its products may lie higher still. Its barrier is that top above the whole molecule's bound state, as it's given. No barrier was searched between that state and the gas or a path's start, so the desorption barrier is taken as the binding's size. A reaction's values are those of the site where its path was followed, and its product may lie lower at another. A table of the fastest reaction's rates takes each method's own fastest at each temperature. But on a layer each reaction's way in from the gas was followed too, and gives the top where it's the harder step. A layer's loss counts from the intact layer, with any co-reactant apart. It's that of one of the better-held molecules, so a weaker one may go sooner, and the last ones later. A method that has no value for it is given r²SCAN+rVV10's in the fates. Those and the uptakes are a freshly dosed layer's, before any co-reactant. A star marks what is bound to the surface, and ·H a molecule or ligand that has taken up a hydrogen.", "rates": {"about": "Rates are by transition-state theory, from each named method's energies on r²SCAN+rVV10's structures, with a value for each temperature. The spread is the range of the methods' logarithms. rev-vdW-DF2 and optB88-vdW are close kin, so their agreement shows little. Gases are ideal, with their translation, rigid rotation, symmetry number and spin. Calculated vibrations are r²SCAN+rVV10's harmonic ones, of the whole molecule and of the surface's light atoms that it engages. A small imaginary one counts as real, and any under 50 cm⁻¹ is raised to that. Estimated vibrations come from a rule of ours, which turns a gas's rigid motions into soft vibrations and is fitted to calculated ones, so their prefactors are only typical ones. On 919 calculated states, most of them outside that fit, it misses the free energy's thermal part by 12% on average (about 13-fold in a rate at 280 °C), and by far more with bulky ligands, so it's shifted to match a like calculated state where there is one. For a bulky precursor that is bonded or reacting on an insulator's layer, that shift instead comes from fits of ours to how tightly its structure is held, made on about 4,000 calculated states. With each face left out in turn, they miss those states' thermal part by 5% on average (about threefold in a rate at 250 °C). They're less sure in the most crowded states, and at a top that is no saddle. On a conductor's layer the same fits are used, and are less sure, since they were made on insulators. They're corrected there by half of their mean miss on the clean face, for that precursor or else for others. Every site is taken to cover 0.2 nm², to match the calculated one, to ignore its neighbours and to trap each molecule that strikes it while it's empty. Desorption follows from that by detailed balance. “At once” marks a constant over kT/h, about 10¹³ s⁻¹, where this theory fails and no spread is given. A reaction's rate is how fast an unreacted site is converted for good, if that were its only reaction. A product can fall back until its by-product leaves, or until a further step uses it up, which is assumed to take a second. Only the time that a site spends unreacted is counted, so a rate can exceed that step's. A layer's group that leaves as a molecule counts as lost only once it's in the gas. An H atom that splits off an arriving molecule on a metal is assumed not to return. The rate includes the wait for a molecule, so it can't exceed the collisions, and methods that all reach that limit may still differ on the barrier. Tunnelling, other conformers and a weakly bound molecule's free gliding are left out, so the spread isn't the whole error. These are single steps on an ideal face, and not rates of growth.", "celsius": [150, 250, 350], "pressures_Pa": {"precursor": 10, "inhibitor": 100, "co-reactant": 100}}, "surfaces": {"Mo(110)": {"is": "bare Mo(110)", "work_function_eV": {"r²SCAN+rVV10": 4.74}}, "SiO₂": {"is": "amorphous SiO₂ with 4.1 OH per nm²", "note": "This is one patch of 1.5 nm² of one glass, whose sites differ from each other and from other patches'. It has strained small rings, and hollows about 5 Å deep.", "its_form_here": "These are the values of another form of the surface, 0.02 eV below the prepared one in r²SCAN+rVV10, to which it relaxed once a molecule was taken off.", "slab's_band_edges_from_the_vacuum_eV": {"r²SCAN+rVV10": {"highest_filled": -7.92, "lowest_empty": -1.73}, "HSE06-D3(BJ)": {"highest_filled": -8.86, "lowest_empty": -1.55}}}}, "precursor_on_the_clean_surfaces": {"Mo(110)": {"cell": "1.12 nm², 64 atoms before the gas, 3×3 k-points and 510 eV", "doubts": ["Some of these results are doubtful; see the notes after them."], "whole_molecule": {"shortest_distances_Å": {"its In to the face's Mo": 2.8, "its C to the face's Mo": 2.32, "its H to the face's Mo": 2.01}, "its_most_stretched_bond": "In–C, by 48%", "bader_charge_of_the_bound_molecule_e": -0.6, "binding_energy_eV": {"r²SCAN+rVV10": -2.71, "rev-vdW-DF2": -2.35, "optB88-vdW": -2.24, "spread": "0.47 eV (17%)"}, "vibrations": "calculated", "desorption": {"log10_prefactor_per_second_at_250_C": 17.1, "log10_rate_constant_per_second": {"r²SCAN+rVV10": [-15.2, -9.0, -4.8], "rev-vdW-DF2": [-10.8, -5.5, -1.8], "optB88-vdW": [-9.6, -4.4, -1.0], "spread": [5.6, 4.6, 3.8]}}}, "fastest_reaction_by_r²SCAN+rVV10_at_250_C": {"equation": "InCp → In* + C₅H₅*", "doubts": ["Some of these results are doubtful; see the notes after them."], "sort": "scission of its In–C₅H₅ bond", "lengths_at_its_top_Å": {"In–C, parting": 2.79}, "bader_charge_of_the_gas's_atoms_at_its_end_e": -1.04, "reaction_energy_eV": {"r²SCAN+rVV10": -3.97, "rev-vdW-DF2": -3.58, "optB88-vdW": -3.4, "spread": "0.57 eV (14%)"}, "vibrations": "calculated", "log10_prefactor_per_second_at_250_C": 12.8, "notes_on_the_results": {"doubts": ["One of its bonds parts where no saddle was located, so its saddle is that of another stage."]}}, "other_reactions": [{"equation": "InCp → C₅H₄In* + H*, by C–H scission", "r²SCAN+rVV10": {"reaction_energy_eV": -3.44}}], "notes_on_the_results": {"doubts": ["The bound molecule has a bond far longer than in the gas (In–C, by 48%), so it's only loosely called whole. Its binding, and the barriers that count from it, are those of a molecule that has already opened or partly come apart."]}}}, "inhibitor_on_the_clean_surfaces": {"Mo(110)": {"cell": "1.12 nm², 64 atoms before the gas, 3×3 k-points and 510 eV", "whole_molecule": {"shortest_distances_Å": {"its S to the face's Mo": 2.42}, "bader_charge_of_the_bound_molecule_e": -0.24, "binding_energy_eV": {"r²SCAN+rVV10": -2.05, "rev-vdW-DF2": -1.85, "optB88-vdW": -1.84, "spread": "0.21 eV (10%)"}, "vibrations": "calculated", "desorption": {"log10_prefactor_per_second_at_250_C": 18.1, "log10_rate_constant_per_second": {"r²SCAN+rVV10": [-5.5, -0.9, 2.1], "rev-vdW-DF2": [-3.1, 1.0, 3.7], "optB88-vdW": [-2.9, 1.1, 3.8], "spread": [2.6, 2.0, 1.7]}}}, "fastest_reaction_by_r²SCAN+rVV10_at_250_C": {"equation": "BuSH → SBu* + H*, by S–H scission", "sort": "scission of its S–H bond", "lengths_at_its_top_Å": {"S–H, parting": 1.41}, "bader_charge_of_the_gas's_atoms_at_its_end_e": -1.1, "vibrations": "calculated", "log10_prefactor_per_second_at_250_C": 12.3}, "other_reactions": [{"equation": "BuSH → C₄H₉S* + H*"}, {"equation": "BuSH → C₄H₉S* + H*, by C–H scission"}]}, "SiO₂": {"cell": "1.45 nm², 101 atoms before the gas, 1×1 k-points and 540 eV", "whole_molecule": {"shortest_distances_Å": {"its S to the face's H": 2.17}, "bader_charge_of_the_bound_molecule_e": 0.09, "binding_energy_eV": {"r²SCAN+rVV10": -0.94, "rev-vdW-DF2": -0.9, "optB88-vdW": -1.14, "HSE06-D3(BJ)": -1.03, "ωB97M-V": -0.94, "spread": "0.24 eV (26%)"}, "vibrations": "calculated", "desorption": {"log10_prefactor_per_second_at_250_C": 17.4, "log10_rate_constant_per_second": {"r²SCAN+rVV10": [7.6, 9.5, 10.8], "rev-vdW-DF2": [8.1, 9.9, 11.1], "optB88-vdW": [5.2, 7.5, 9.1], "HSE06-D3(BJ)": [6.5, 8.6, 10.0], "ωB97M-V": [7.6, 9.5, 10.8], "spread": [2.9, 2.4, 2.0]}}}, "fastest_reaction_by_r²SCAN+rVV10_at_250_C": {"equation": "OH* + BuSH → SBu* + H₂O", "sort": "condensation of its S–H with the face's O–H group", "lengths_at_its_top_Å": {"S–H, parting": 1.68, "Si–O, parting": 1.74, "H–O, forming": 1.16, "Si–S, forming": 2.47}, "desorption_barrier_of_the_by_product_eV": {"r²SCAN+rVV10": 0.2, "rev-vdW-DF2": 0.06, "optB88-vdW": 0.13, "HSE06-D3(BJ)": 0.06, "ωB97M-V": 0.17, "spread": "0.14 eV (70%)"}, "vibrations": "calculated", "log10_prefactor_per_second_at_250_C": 11.9}, "other_reactions": [{"equation": "BuSH → SBu* + H*, by S–H scission, opening one of the face's Si–O bonds", "notes_on_the_results": {"doubts": ["At 250 °C its product mostly falls back.", "A path with a saddle 0.12 eV lower was passed over, for its poorer product or its other stages."]}}]}}, "inhibitor_layers": {"Mo(110)": {"form": "a layer of C₄H₉S from BuSH, held by S–Mo bonds (BuSH → C₄H₉S* + ½ H₂)", "molecules_in_the_cell": 9, "molecules_per_nm2": 5.9, "height_Å": 7.8, "bonds_to_the_face": {"S–Mo": {"for_each_molecule": 3.0, "mean_Å": 2.52}}, "share_of_the_face_hidden_from_above": 1.0, "widest_opening_from_above_Å": 0.0, "widest_opening_with_one_missing_Å": 0.5, "energy_of_adding_the_first_eV": {"r²SCAN+rVV10": -3.02, "rev-vdW-DF2": -2.81, "optB88-vdW": -2.8, "spread": "0.22 eV (7%)"}, "loss_by_heat": {"equation": "C₄H₉S* → C₄H₉* + S*", "doubts": ["Some of these results are doubtful; see the notes after them."], "reaction_energy_eV": {"r²SCAN+rVV10": -0.21, "rev-vdW-DF2": -0.24, "optB88-vdW": -0.14, "spread": "0.10 eV (48%)"}, "vibrations": "calculated and estimated", "notes_on_the_results": {"doubts": ["By r²SCAN+rVV10 at 250 °C its product mostly falls back, so its rate of crossing is an upper limit on its decomposing by this path.", "In C₄H₉S* → C₄H₉* + S* nothing was followed to the gas. Its products were reached by no joined path, and may still lie far above their lowest places. So the molecule may decompose nearly as fast as it crosses that top.", "Its reaction energy is that of a lower form of the product, to which no way was calculated.", "The layer is crowded, in that its weakest molecule gains 0.7 eV less than a lone one in r²SCAN+rVV10. Any one molecule's loss can relieve that, so a fast loss may only thin the layer."]}}, "loss_by_H₂O": {"equation": "C₄H₉S* + H₂O → BuSH + OH*", "doubts": ["Some of these results are doubtful; see the notes after them."], "note": "In r²SCAN+rVV10 its top is crossed far faster than this, and the rate is set by the escape of what leaves.", "reaction_energy_with_the_by_product_adsorbed_eV": {"r²SCAN+rVV10": 0.27, "rev-vdW-DF2": 0.34, "optB88-vdW": 0.27, "spread": "0.07 eV (26%)"}, "reaction_energy_with_the_by_product_in_the_gas_eV": {"r²SCAN+rVV10": 1.65, "rev-vdW-DF2": 1.54, "optB88-vdW": 1.65, "spread": "0.11 eV (7%)"}, "vibrations": "calculated", "log10_rate_per_molecule_per_second": {"r²SCAN+rVV10": [-10.8, -7.2, -4.8], "rev-vdW-DF2": [-9.4, -6.1, -3.9], "optB88-vdW": [-10.8, -7.2, -4.8], "spread": [1.4, 1.1, 0.9]}, "notes_on_the_results": {"doubts": ["A stretch of its way has no located saddle, and a higher one may lie there.", "This is of H₂O's binding. No bound state of the whole molecule was found.", "The layer is crowded, in that its weakest molecule gains 0.7 eV less than a lone one in r²SCAN+rVV10. Any one molecule's loss can relieve that, so a fast loss may only thin the layer."]}}}, "SiO₂": {"form": "a layer of C₄H₉S from BuSH, held by S–Si bonds, in place of some of the face's OH (BuSH + OH* → C₄H₉S* + H₂O)", "molecules_in_the_cell": 5, "molecules_per_nm2": 3.4, "height_Å": 3.5, "bonds_to_the_face": {"S–Si": {"for_each_molecule": 1.0, "mean_Å": 2.11}}, "share_of_the_face_hidden_from_above": 0.94, "widest_opening_from_above_Å": 1.6, "widest_opening_with_one_missing_Å": 2.4, "face's_protons_left_in_the_cell": {"O–H": 1}, "energy_of_adding_the_first_eV": {"r²SCAN+rVV10": 0.24, "rev-vdW-DF2": 0.19, "optB88-vdW": 0.06, "HSE06-D3(BJ)": 0.06, "ωB97M-V": 0.2, "spread": "0.18 eV (75%)"}, "notes_on_the_results": {"doubts": ["By r²SCAN+rVV10 this form wouldn't be taken up in 100 s at 100 Pa and then stay for a second, between 100 and 300 °C, so the layer may not form.", "At 200 °C, with the inhibitor at 100 Pa and what it gives off at 0.1 Pa, this layer's free energy is about 1.7 eV a cell above that of the clean face, by r²SCAN+rVV10 and a lone molecule's thermal terms. So it would fill only with more of the inhibitor, or less of that gas."]}}}, "precursor_on_a_full_layer": {"Mo(110)": {"note": "These take the layer as given, though r²SCAN+rVV10 doesn't show it to stay at 150 or 250 or 350 °C.", "cell": "1.54 nm², with 214 atoms in the slab and its layer, 2×2 k-points and a cutoff of 510 eV", "whole_molecule": {"shortest_distances_Å": {"its H to an inhibitor's H": 2.43}, "height_of_its_In_above_the_undisturbed_layer's_highest_heavy_atom_Å": 5.1, "bader_charge_of_the_bound_molecule_e": 0.01, "binding_energy_eV": {"r²SCAN+rVV10": -0.28, "rev-vdW-DF2": -0.25, "optB88-vdW": -0.37, "spread": "0.12 eV (43%)"}, "vibrations": "estimated", "desorption": {"log10_rate_constant_per_second": {"r²SCAN+rVV10": ["at once", "at once", "at once"], "rev-vdW-DF2": ["at once", "at once", "at once"], "optB88-vdW": ["at once", "at once", "at once"]}}}, "fastest_reaction_by_r²SCAN+rVV10_at_250_C": {"equation": "[C₄H₉S]* + InCp → C₅H₅* + [C₄H₉S]In, where the inhibitor's group is in square brackets", "doubts": ["Its way in between the inhibitors wasn't followed all the way from the gas, and may have a higher point.", "Some of these results are doubtful; see the notes after them."], "sort": "an attack at the S that anchors the inhibitor, with a ligand going to the face's Mo", "lengths_at_its_top_Å": {"In–C, parting": 2.97, "In–S, forming": 3.15}, "reaction_energy_with_the_by_product_in_the_gas_eV": {"r²SCAN+rVV10": 1.2, "rev-vdW-DF2": 1.15, "optB88-vdW": 1.43, "spread": "0.28 eV (23%)"}, "vibrations": "estimated", "log10_prefactor_per_second_at_250_C": 11.3, "notes_on_the_results": {"doubts": ["Its saddle wasn't followed down to the reactants and the products.", "In the learned potential its products didn't keep the equation's bonds while they lay together on the surface, so only their energy apart is given."]}}, "other_reactions": [{"doubts": ["Its way in between the inhibitors wasn't followed all the way from the gas, and may have a higher point.", "Some of these results are doubtful; see the notes after them."], "r²SCAN+rVV10": {"reaction_energy_eV": 1.26}, "notes_on_the_results": {"doubts": ["Its top is a constrained structure, and no saddle.", "At 250 °C its product mostly falls back.", "Its top is a structure with the precursor's bonds to the surface held as at the start of the learned potential's path, which was the highest point on its way in. That top, and so the barrier, are those of getting in between the inhibitors, and not of the change in bonds.", "The search moved inhibitors by up to 2.1 Å across the face, and the energies include that. No barrier to those moves was calculated, so the layer may block more than this shows.", "Other bonds changed too, or an inhibitor was pushed up, and the energies include that."]}}]}, "SiO₂": "It wasn't calculated, since this layer isn't shown to stay at any of these temperatures, by any of the methods."}, "precursor_on_a_layer_with_one_molecule_missing": {"Mo(110)": {"note": "These take the layer as given, though r²SCAN+rVV10 doesn't show it to stay at 150 or 250 or 350 °C.", "cell": "1.54 nm², with 200 atoms in the slab and its layer, 2×2 k-points and a cutoff of 510 eV", "not_searched": ["The products of scission of its In–C₅H₅ bond didn't keep their bonds as DFT relaxed them."], "whole_molecule": {"shortest_distances_Å": {"its H to an inhibitor's H": 2.32}, "height_of_its_In_above_the_undisturbed_layer's_highest_heavy_atom_Å": 4.5, "bader_charge_of_the_bound_molecule_e": 0.01, "binding_energy_eV": {"r²SCAN+rVV10": -0.32, "rev-vdW-DF2": -0.32, "optB88-vdW": -0.46, "spread": "0.14 eV (44%)"}, "vibrations": "estimated", "desorption": {"log10_rate_constant_per_second": {"r²SCAN+rVV10": ["at once", "at once", "at once"], "rev-vdW-DF2": ["at once", "at once", "at once"], "optB88-vdW": [11.9, 12.7, "at once"]}}}}, "SiO₂": "It wasn't calculated, since this layer isn't shown to stay at any of these temperatures, by any of the methods."}, "comparison": {"about": "These are calculated steps on ideal slabs, and no forecast of whether or where a film grows, even where the methods agree. A rule that we built on such steps called 22 of 50 published cases of selective deposition rightly (44%), where always saying “no selectivity” gets 25. What follows comes from the same states as the rates above. The precursor's uptake is how often an empty site gains it for at least a second. Where the bound molecule stays that long, every collision is assumed to count, less any that a calculated saddle before that state turns back. Otherwise it's the collisions times the chance of its likeliest reaction that leaves its central atom there. It has a range where a product can fall back or carry that atom off, or where the whole molecule, if it ignored its neighbours, would fill most sites but leaves within a second, as the further step that uses that state up takes a second or no time. Where r²SCAN+rVV10 has a by-product leave within that second, its calculated exit is the further step, and gives no range. By our own criterion the inhibitor stays where a lone molecule takes the layer's form within 100 s at 100 Pa, and then can't return to the gas within a second. A form that loses an H to a metal, or an acidic one to a bare metallic nitride's N or a metal's adsorbed O (whose hop to the metal is assumed), stays instead unless it's over 0.2 eV uphill in free energy, with that H adsorbed or gone as H₂ at 0.1 Pa, and always where we lack the H's energy. The layer is then taken to be complete, unless heat removes one of its molecules, or takes one over the top of a scission on a metal (other than a β hydrogen's), within a second, which may only thin it, and the precursor then has no rate. Nor has it where a form that wouldn't last crosses such a top, or loses one of two fragments other than H, sooner than it returns to the gas. Otherwise, where no form stays the surface is taken to be clean, though a few molecules may still break there, and where only another form does, whose layer wasn't calculated, the precursor has no rate. A layer is full by our own cut-off on what a further molecule gains, and a missing molecule's site is as it was before the inhibitor came. Further bonds, cross-links and reactions of a molecule's leftover ligands are left out, and only a few sorts of loss were searched. A form that has given off a by-product is assumed not to return, though on a hydroxylated oxide it might, by taking a neighbouring OH's proton.", "the_inhibitor's_fate": {"Mo(110)": {"r²SCAN+rVV10": ["thins or decomposes", "thins or decomposes", "thins or decomposes"], "rev-vdW-DF2": ["thins or decomposes", "thins or decomposes", "thins or decomposes"], "optB88-vdW": ["thins or decomposes", "thins or decomposes", "thins or decomposes"]}, "SiO₂": {"r²SCAN+rVV10": ["reacts too slowly to stay", "reacts too slowly to stay", "reacts too slowly to stay"], "rev-vdW-DF2": ["reacts too slowly to stay", "reacts too slowly to stay", "reacts too slowly to stay"], "optB88-vdW": ["reacts too slowly to stay", "reacts too slowly to stay", "reacts too slowly to stay"], "HSE06-D3(BJ)": ["reacts too slowly to stay", "reacts too slowly to stay", "reacts too slowly to stay"], "ωB97M-V": ["reacts too slowly to stay", "reacts too slowly to stay", "reacts too slowly to stay"]}}, "log10_of_the_precursor's_uptake_on_Mo(110)_over_that_on_SiO₂": {"without the inhibitor": {"r²SCAN+rVV10": [2.7, 2.8, 2.8], "rev-vdW-DF2": [3.1, 3.1, 3.1], "optB88-vdW": [0.6, 1.0, 1.3], "spread": [2.5, 2.1, 1.8]}}, "at_250_C": {"without the inhibitor": "By r²SCAN+rVV10, on Mo(110) the precursor binds by 2.7 eV and stays, and is assumed to be taken up at every collision, which is an upper limit, as any barrier on its way in is left out. On Mo(110) its bound state already has a bond far longer than in the gas, and so is partly reacted. On SiO₂ the precursor is taken up by reacting (O–H* + InCp → O–In* + CpH), at about 10^1 s⁻¹. Its calculated uptake is at least tenfold faster on Mo(110) by all 3 methods. It's over 1 s⁻¹ on both by all 3 methods."}}, "run_times": {"about": "Measured hours of all the calculations that this pair draws on, most of which other records share. A card is a GPU.", "programs": ["dft", "dft", "PET-MAD-S 1.6.0", "simple-dftd3 1.7"], "r²SCAN+rVV10": {"core_hours": 1709.31}, "rev-vdW-DF2": {"core_hours": 273.48}, "optB88-vdW": {"core_hours": 303.07}, "HSE06-D3(BJ)": {"core_hours": 5.89, "card_hours": 0.09}, "ωB97M-V": {"core_hours": 15.46, "card_hours": 0.16}, "searches, and other runs": {"core_hours": 738.69, "card_hours": 0.26}}}